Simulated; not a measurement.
{"formula": "Ca3Y3ScS8", "space_group": "R-3m", "property": "surface energy and work function", "of": {"face": "(0 1 -1 2)", "terminations": ["CaYScS4, with S at 2.64 Å beneath it as cut", "S, with Ca2Y2S2 at 0.14 Å beneath it as cut"]}, "method": {"name": "r²SCAN on a slab", "program": "dft", "known_error": "In our r²SCAN tests, work functions were 0.2 eV too low on average and up to 0.7 (37 faces of 16 crystals), and five elements' mean surface energies within 21% of measurement; compounds' are untested."}, "notes": ["The surface stress is rough: in our test on one face of a metal, it went from 0.8 to 1.9 N/m with the mesh and the thickness.", "The cut breaks 4.9 Ca–S (2.80 to 2.82 Å), 4.9 Y–S (2.75 to 2.76 Å) and 1.6 Sc–S (2.64 Å) bonds per nm², for the two new faces together.", "The slab's two sides differ, so its energy and stress are their means, and any pair of numbers is in the order of the terminations.", "The slab is bare and stoichiometric. A learned potential (PET-OMat) chose its cut and starting positions, from which r²SCAN relaxed it, with its middle held. A reconstruction may have been missed, and no other thickness was tried."], "values": {"mean_surface_energy_J_per_m2": 0.59, "work_function_eV": [2.85, 2.24], "mean_tensile_surface_stress_averaged_over_directions_N_per_m": 1.1, "outer_atoms_move_out_from_slab_middle_A": [{"S": 0.03, "Y": -0.09, "Sc": -0.18, "Ca": 0.02}, {"S": 0.23}]}, "structure": {"cell": {"a": 7.805, "c": 19.551}, "sites": [["Ca", "9d", 0.5, 0, 0.5], ["Y", "9e", 0.5, 0, 0], ["Sc", "3a", 0, 0, 0], ["S", "6c", 0, 0, 0.2516], ["S", "18h", 0.1601, 0.8399, 0.0774]], "relaxed_in": "r²SCAN", "starting_structure": "a calculated one from the Alexandria database", "slab": {"atoms": 30, "thickness_A": 11.1, "surface_cell": {"a": 7.8, "b": 7.92, "gamma": 90.0}}}, "ground_state": {"method": "r²SCAN", "program": "dft", "energy_above_hull_meV_per_atom": 16, "magnetic_order": "none"}, "notes_on_the_results": {"notes": ["The remaining notes are on the crystal's structure and ground state.", "The ground state's Fermi level lies about 0.9 eV above a gap of about 2.0 eV, with 2 electrons between them for every 15 atoms."]}, "run_times": {"this_property": ["The learned potential PET-OMat, first guess at the structure, which DFT may not use (15 atoms): 8 s on 4 vCPUs (AMD EPYC).", "The learned potential PET-OMat, screening and relaxations of candidate slabs, 3 runs (at most 112 atoms): from 53 s (1 face) to 3.4 min (13 faces) on 16 vCPUs (AMD EPYC), summing to 5.2 min.", "r²SCAN relaxation in a fixed cell, 4 runs (cell with vacuum): from 22 s (30 atoms, 25 k-points, 4 steps) to 3.8 min (60 atoms, 15 k-points, 6 steps) on 16 vCPUs, summing to 6.1 min.", "r²SCAN single point, 8 runs: from 21 s (15 atoms, 539 k-points) to 5.4 min (60 atoms, 28 k-points, cell with vacuum) on 16 vCPUs, summing to 13 min.", "Together these used 6.6 vCPU-hours.", "These runs were for 4 cuts of its faces together."]}}